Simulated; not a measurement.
{"formula": "Bi6TiV2O16", "space_group": "C2", "property": "refractive index and optical absorption", "method": {"name": "r²SCAN by independent particles, moved to HSE06's gap, without excitons, local fields, phonons or spin–orbit coupling", "program": "dft", "known_error": "In our tests on 54 crystals with direct gaps over 1.2 eV, it missed the refractive index measured below the gap by 3% on average, while Abbe numbers were about a quarter too high, and absorption near the edge was often only half the measured."}, "notes": ["If p, d or f levels of Bi form a band edge, spin–orbit coupling mixes them, which can brighten a weak or forbidden transition, though not one that parity forbids, and can shrink the spread between polarisations.", "The onsets share the error of HSE06's gap. In our tests on 25 oxides of early transition metals to which it gave 2 to 4 eV, HSE06 missed the measured gap, mostly an edge of absorption, by 0.4 eV on average, and was usually too wide."], "caution": "Some of these results are doubtful; see the notes after them.", "structure": {"cell": {"a": 15.642, "b": 5.554, "c": 11.473, "beta": 133.17}, "sites": [["Bi", "4c", 0.0059, 0, 0.3481], ["Bi", "4c", 0.164, 0.4983, 0.6794], ["Bi", "4c", 0.1757, 0.5588, 0.0157], ["Ti", "2a", 0, 0.966, 0], ["V", "4c", 0.1341, 0.4544, 0.2794], ["O", "2b", 0, 0.2461, 0.5], ["O", "2b", 0, 0.7611, 0.5], ["O", "4c", 0.0443, 0.6943, 0.1606], ["O", "4c", 0.0575, 0.1956, 0.1632], ["O", "4c", 0.1468, 0.4368, 0.4359], ["O", "4c", 0.1468, 0.7355, 0.8224], ["O", "4c", 0.1473, 0.915, 0.0664], ["O", "4c", 0.1499, 0.2307, 0.8182], ["O", "4c", 0.263, 0.4749, 0.3267]], "relaxed_in": "r²SCAN", "starting_structure": "a guess, made by putting other elements into another crystal's structure, and relaxing or resizing it with learned potentials"}, "values": {"refractive_index_at_long_wavelengths": 2.29, "electronic_permittivity": 5.23, "refractive_index_at_589_nm": 2.37, "refractive_index_at_589_nm_by_polarisation": {"along b": 2.33, "at 11° from a": 2.37, "at 55° from c": 2.41}, "birefringence_at_long_wavelengths": 0.073, "birefringence_at_589_nm": 0.082, "abbe_number": 20, "onset_of_direct_absorption_at_1_per_μm_eV": 3.95, "onset_above_band_gap_eV": 0.48, "onset_of_direct_absorption_at_10_per_μm_eV": 4.39, "direct_absorption_at_589_nm_per_μm": 0, "efficiency_of_an_ideal_solar_cell_0.5_μm_thick_by_direct_absorption_percent": 0.8}, "ground_state": {"method": "r²SCAN", "program": "dft", "energy_above_hull_meV_per_atom": 0, "magnetic_order": "none"}, "notes_on_the_results": {"notes": ["Every transition is moved up by 0.90 eV, which makes the least direct gap 3.47 eV, as in HSE06. That is also its band gap.", "The transition across r²SCAN's least direct gap, at Γ, is weak: its Kane energy 2|p|²/m is 0.30 eV, as a mean over polarisations. The first transition at that point whose mean Kane energy is 1 eV or more lies 1.34 eV higher.", "Direct absorption that is under 1 per μm, but can still matter in a thick piece, begins at the least direct gap of 3.47 eV.", "Some polarisation reaches 1 per μm at 3.49 eV, and at 3.99 eV all of them do, a spread of 0.51 eV. The first polarisation lies at 22° from a and the last at 6° from c, 63° apart. In between, the strongest absorption falls back to 0.80 per μm, at 3.87 eV.", "Up to 10 eV, the mean ε₂, smoothed, has a peak of 7.7 at 7.1 eV.", "Spin–orbit coupling, which is left out, narrows the least direct gap by 0.08 eV, and may move the onsets by as much.", "The remaining notes are on the crystal's structure and ground state.", "Without spin–orbit coupling, a wide gap in r²SCAN of an oxide of Bi is typically within about 10% of the measured edge of absorption."]}, "run_times": {"this_property": ["HSE06 single point with band energies (25 atoms, 24 k-points, bands at 1 k-point): 56 s on 16 vCPUs (AMD EPYC).", "r²SCAN single point with independent-particle optics, 2 runs (25 atoms, 45 k-points): 81 s (1 k-point for the optics, 55 empty bands) and 19 min (92 empty bands) on 4 vCPUs (AMD EPYC).", "Together these used 98 vCPU-minutes."]}}